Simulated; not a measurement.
{"material": "amorphous Hf₀.₆Si₀.₄O₂ on monolayer WSe₂", "family": "amorphous insulators on monolayer channels", "design": {"channel": "WSe2", "host": "Hf", "guest": "Si", "share": 0.4, "nitrogen": 0}, "what": "one cell of amorphous Hf₀.₆Si₀.₄O₂", "formula": "Hf21O70Si14", "method": "Quenched from the melt with the learned potential PET-MAD, which also gave the vibrations, and relaxed with its cell in r²SCAN (our DFT code). The gap with vibrations is from one snapshot, so its difference from the gap at rest is noisy. A gap is at Γ. It passes over one filled level for every 20 anions, and up to as many empty ones that are spread over fewer than ten atoms. The optical permittivity is from r²SCAN in VASP.", "check_against_measurements": {"summary": "This method failed its check, against 20 barriers for holes by photoemission on MoS₂ and WS₂ of one or more layers. A change of insulator was 1.31 eV off (root mean square), where 0.5 was allowed and predicting no change gives 1.28. The values were 1.0 eV off, and the worst, one each of TiO₂ and ZnO, 2.5 eV. Three changes of channel on silica were 0.95 eV off, against 0.57. Six conduction edges by internal photoemission were from 0.4 eV too low to 1.4 eV too high. These figures are from before hydrogen was tethered to the anions in the melt. The channel's gap, which the barrier for electrons subtracts, is unchecked, as are the density, the permittivity and the bonds.", "properties": {}}, "caveats": ["By our own rule, a cell is partly crystallised if its cations' strongest Bragg peak is over half a perfect crystal's. Glassy ones have 0.15 to 0.4 of it, and some lie between.", "The hybrid's gaps of these glasses can miss those of real films by about 2 eV either way. Silica's is 9.9 eV against a measured 8.9 (Afanas'ev and Stesmans, 2000)."], "quench_ps": 13.8, "partly_crystallised": false, "density_g_cm3": 5.959, "optical_permittivity_zz": 3.141, "gap_ev": {"r2scan": 4.895, "hse06": 6.016, "dielectric_dependent_pbe0": 7.452, "dielectric_dependent_pbe0_with_vibrations": 7.07}, "cations": {"Hf": {"anions_around": 6.095, "median_bond_angstrom": 2.088}, "Si": {"anions_around": 4.071, "median_bond_angstrom": 1.629}}, "largest_force_left_ev_angstrom": 0.031, "structure_from_learned_potential": {"lattice_angstrom": [[11.391, 0.0, 0.0], [0.0, 11.391, 0.0], [0.0, 0.0, 11.391]], "sites_fractional": [["O", 0.4355, 0.3436, 0.5731], ["Hf", 0.9158, 0.1702, 0.8683], ["Si", 0.421, 0.3893, 0.2479], ["O", 0.6315, 0.1316, 0.9568], ["Hf", 0.8681, 0.3628, 0.6531], ["Hf", 0.5987, 0.0656, 0.5263], ["O", 0.0214, 0.6276, 0.9032], ["O", 0.691, 0.5878, 0.2174], ["O", 0.627, 0.9015, 0.8751], ["O", 0.0447, 0.0439, 0.1732], ["O", 0.6618, 0.2274, 0.1677], ["O", 0.7248, 0.5476, 0.8634], ["O", 0.1586, 0.2401, 0.2569], ["Si", 0.6975, 0.0046, 0.9389], ["O", 0.5416, 0.8965, 0.5151], ["Si", 0.1542, 0.3754, 0.1901], ["Hf", 0.802, 0.7182, 0.3007], ["Si", 0.1435, 0.1167, 0.4921], ["Hf", 0.5172, 0.6427, 0.1667], ["Hf", 0.5583, 0.7196, 0.5001], ["O", 0.5289, 0.8363, 0.135], ["O", 0.4914, 0.6978, 0.8075], ["O", 0.8304, 0.7442, 0.9269], ["O", 0.88, 0.6921, 0.1548], ["O", 0.8199, 0.0295, 0.8704], ["Hf", 0.6534, 0.7308, 0.8475], ["Si", 0.4872, 0.4505, 0.6501], ["O", 0.2942, 0.2847, 0.7591], ["O", 0.3484, 0.8811, 0.3365], ["Si", 0.5594, 0.1732, 0.2502], ["O", 0.8992, 0.7937, 0.4361], ["O", 0.0349, 0.8578, 0.8426], ["O", 0.012, 0.7193, 0.6258], ["O", 0.5518, 0.5437, 0.5648], ["O", 0.0547, 0.4202, 0.2919], ["Si", 0.1588, 0.1011, 0.2375], ["O", 0.892, 0.4645, 0.046], ["Hf", 0.174, 0.6978, 0.1181], ["Si", 0.9345, 0.4489, 0.3669], ["O", 0.1831, 0.6946, 0.7439], ["O", 0.6151, 0.6652, 0.0173], ["O", 0.7225, 0.9625, 0.0753], ["O", 0.7236, 0.634, 0.4527], ["Si", 0.2561, 0.418, 0.7474], ["Hf", 0.1173, 0.8718, 0.6811], ["O", 0.3896, 0.7288, 0.5481], ["O", 0.3653, 0.5101, 0.7075], ["O", 0.3053, 0.8815, 0.7002], ["O", 0.561, 0.4142, 0.7643], ["Hf", 0.0583, 0.5687, 0.7315], ["O", 0.7054, 0.8648, 0.2818], ["O", 0.1718, 0.5777, 0.455], ["O", 0.1481, 0.5216, 0.1158], ["O", 0.4396, 0.2482, 0.2232], ["O", 0.1711, 0.837, 0.5102], ["Hf", 0.0439, 0.4455, 0.9712], ["O", 0.1608, 0.4429, 0.6392], ["Hf", 0.365, 0.896, 0.1717], ["Si", 0.9099, 0.0754, 0.5871], ["O", 0.7023, 0.7445, 0.6664], ["O", 0.0311, 0.8077, 0.0499], ["O", 0.5114, 0.4164, 0.3536], ["Hf", 0.7801, 0.5938, 0.0537], ["O", 0.2137, 0.2426, 0.5082], ["O", 0.1228, 0.7543, 0.2659], ["O", 0.1181, 0.3191, 0.063], ["O", 0.73, 0.3747, 0.5505], ["O", 0.0016, 0.1269, 0.4875], ["O", 0.1801, 0.0513, 0.3706], ["O", 0.6035, 0.1679, 0.3835], ["Hf", 0.3395, 0.9135, 0.5057], ["Si", 0.6328, 0.9256, 0.1775], ["Hf", 0.1637, 0.4081, 0.4527], ["O", 0.8359, 0.2273, 0.0103], ["O", 0.5374, 0.0338, 0.2093], ["O", 0.9851, 0.3877, 0.4902], ["O", 0.0625, 0.0957, 0.9153], ["O", 0.768, 0.3227, 0.7921], ["O", 0.936, 0.5904, 0.3848], ["O", 0.4511, 0.4809, 0.145], ["O", 0.918, 0.187, 0.6832], ["O", 0.2453, 0.8555, 0.0382], ["O", 0.3451, 0.7076, 0.1596], ["Hf", 0.1093, 0.9735, 0.0293], ["Hf", 0.6642, 0.4611, 0.417], ["Hf", 0.0757, 0.7189, 0.4253], ["Si", 0.675, 0.415, 0.8493], ["O", 0.5243, 0.6831, 0.3403], ["O", 0.2009, 0.0429, 0.6008], ["O", 0.8912, 0.5419, 0.6554], ["O", 0.1912, 0.4844, 0.8536], ["O", 0.2585, 0.0469, 0.1467], ["O", 0.4059, 0.0764, 0.4927], ["Hf", 0.3721, 0.1909, 0.6258], ["Hf", 0.3514, 0.7135, 0.7157], ["O", 0.775, 0.0602, 0.5494], ["O", 0.2771, 0.4111, 0.2791], ["Hf", 0.8412, 0.6965, 0.5783], ["O", 0.5312, 0.1377, 0.6671], ["Si", 0.6957, 0.2384, 0.0302], ["Si", 0.9711, 0.7631, 0.927], ["O", 0.8083, 0.4069, 0.3279], ["O", 0.9876, 0.3942, 0.8067], ["O", 0.6467, 0.3644, 0.9808], ["O", 0.9698, 0.9606, 0.6405]]}, "structure_after_r2scan": {"lattice_angstrom": [[11.451, -0.069, -0.122], [-0.069, 11.198, 0.238], [-0.122, 0.238, 11.441]], "sites_fractional": [["O", 0.4255, 0.3412, 0.576], ["Hf", 0.9215, 0.1825, 0.8672], ["Si", 0.4198, 0.3877, 0.2465], ["O", 0.6324, 0.136, 0.9534], ["Hf", 0.8602, 0.3635, 0.6438], ["Hf", 0.5928, 0.0692, 0.5297], ["O", 0.02, 0.6215, 0.8981], ["O", 0.6934, 0.5837, 0.2246], ["O", 0.6283, 0.9053, 0.8708], ["O", 0.0429, 0.0351, 0.1937], ["O", 0.6647, 0.2272, 0.165], ["O", 0.7227, 0.5535, 0.8584], ["O", 0.1534, 0.2361, 0.2727], ["Si", 0.7, 0.0101, 0.9324], ["O", 0.5415, 0.8991, 0.5109], ["Si", 0.1551, 0.3732, 0.1987], ["Hf", 0.8058, 0.7243, 0.3002], ["Si", 0.1357, 0.1165, 0.5031], ["Hf", 0.5204, 0.6445, 0.1668], ["Hf", 0.5634, 0.7195, 0.5025], ["O", 0.5332, 0.8361, 0.131], ["O", 0.4929, 0.6977, 0.8038], ["O", 0.8319, 0.742, 0.925], ["O", 0.8715, 0.7047, 0.1509], ["O", 0.8185, 0.0393, 0.8637], ["Hf", 0.6541, 0.7335, 0.8433], ["Si", 0.4815, 0.4483, 0.6491], ["O", 0.2945, 0.2778, 0.7678], ["O", 0.3573, 0.8808, 0.3302], ["Si", 0.5589, 0.1735, 0.2431], ["O", 0.9072, 0.7971, 0.4298], ["O", 0.0279, 0.8491, 0.8248], ["O", 0.0225, 0.7119, 0.6143], ["O", 0.5495, 0.5425, 0.5639], ["O", 0.056, 0.4189, 0.2959], ["Si", 0.1573, 0.0958, 0.2552], ["O", 0.8968, 0.469, 0.0527], ["Hf", 0.1811, 0.6987, 0.1181], ["Si", 0.934, 0.4493, 0.3623], ["O", 0.1864, 0.6955, 0.746], ["O", 0.6168, 0.6639, 0.0175], ["O", 0.7256, 0.9639, 0.0706], ["O", 0.7332, 0.6419, 0.4595], ["Si", 0.2538, 0.4122, 0.753], ["Hf", 0.1181, 0.8714, 0.6751], ["O", 0.3939, 0.7261, 0.5445], ["O", 0.3611, 0.5073, 0.7062], ["O", 0.3121, 0.8825, 0.6875], ["O", 0.556, 0.4124, 0.7653], ["Hf", 0.0612, 0.5687, 0.7314], ["O", 0.7047, 0.8699, 0.2825], ["O", 0.1777, 0.5788, 0.4559], ["O", 0.1504, 0.5213, 0.1195], ["O", 0.4394, 0.2481, 0.2144], ["O", 0.1737, 0.839, 0.5057], ["Hf", 0.0432, 0.4398, 0.9764], ["O", 0.1544, 0.4377, 0.6456], ["Hf", 0.372, 0.9033, 0.1671], ["Si", 0.9029, 0.0715, 0.5853], ["O", 0.702, 0.7502, 0.6629], ["O", 0.0374, 0.8034, 0.04], ["O", 0.5128, 0.4096, 0.3516], ["Hf", 0.7799, 0.5936, 0.0565], ["O", 0.2107, 0.2413, 0.517], ["O", 0.1293, 0.7572, 0.2608], ["O", 0.1211, 0.3147, 0.0742], ["O", 0.728, 0.3806, 0.54], ["O", 0.9953, 0.1271, 0.4861], ["O", 0.1834, 0.0457, 0.3906], ["O", 0.5955, 0.162, 0.3781], ["Hf", 0.3421, 0.9095, 0.4965], ["Si", 0.6357, 0.9284, 0.1718], ["Hf", 0.1606, 0.4077, 0.4599], ["O", 0.8391, 0.2273, 0.0095], ["O", 0.5368, 0.0346, 0.1974], ["O", 0.9822, 0.3923, 0.4916], ["O", 0.0597, 0.0948, 0.9266], ["O", 0.7648, 0.3294, 0.7859], ["O", 0.9402, 0.5934, 0.3703], ["O", 0.4485, 0.4841, 0.143], ["O", 0.9144, 0.1831, 0.6793], ["O", 0.2476, 0.8672, 0.0394], ["O", 0.3507, 0.7117, 0.1597], ["Hf", 0.1069, 0.9782, 0.0478], ["Hf", 0.6633, 0.4752, 0.4016], ["Hf", 0.0794, 0.7197, 0.4203], ["Si", 0.6743, 0.4187, 0.8447], ["O", 0.5351, 0.6689, 0.3443], ["O", 0.1783, 0.047, 0.6231], ["O", 0.8913, 0.5438, 0.6598], ["O", 0.1898, 0.4781, 0.8561], ["O", 0.2534, 0.0497, 0.1617], ["O", 0.3978, 0.0784, 0.5019], ["Hf", 0.3689, 0.1838, 0.6381], ["Hf", 0.3531, 0.7115, 0.7108], ["O", 0.7673, 0.0628, 0.5477], ["O", 0.2796, 0.4072, 0.2814], ["Hf", 0.8468, 0.7122, 0.5817], ["O", 0.53, 0.136, 0.6724], ["Si", 0.7004, 0.2389, 0.0285], ["Si", 0.972, 0.7591, 0.9202], ["O", 0.8075, 0.4063, 0.3258], ["O", 0.9874, 0.3672, 0.824], ["O", 0.6536, 0.3694, 0.9793], ["O", 0.9544, 0.9425, 0.6259]]}, "run_times": ["r²SCAN and HSE06 on the channel in our DFT code, 2 runs (3 to 12 atoms): 24 to 45 s each on 16 vCPUs (AMD EPYC, Intel Xeon).", "melt, quench and vibrations of the glass with PET-MAD, 6 runs (105 atoms): 1,187 to 1,259 s each on 4 vCPUs (Intel Xeon).", "r²SCAN relaxation of the glass in our DFT code, 6 runs (105 atoms): 178 to 429 s each on 16 vCPUs (AMD EPYC, Intel Xeon).", "levels of the glass in our DFT code, once with HSE06 and twice with dielectric-dependent PBE0, 6 runs (105 atoms): 356 to 573 s each on 16 vCPUs (AMD EPYC, Intel Xeon).", "melt and quench of the film with PET-MAD, 16 runs (138 atoms): 2,014 to 2,903 s each on 4 vCPUs (AMD EPYC).", "relaxation of the sheet on the film with PET-MAD and D3, 16 runs (174 atoms): 457 to 804 s each on 4 vCPUs (AMD EPYC).", "r²SCAN+rVV10 relaxation of the stack in our DFT code, 16 runs (174 atoms): 129 to 276 s each on 16 vCPUs (AMD EPYC, Intel Xeon)."]}